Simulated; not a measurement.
{"formula": "Sc2Mg2Ag", "space_group": "I4/mmm", "property": "phonon-limited electrical resistivity", "method": {"name": "Harmonic phonons and their coupling to the electrons by linear response in r²SCAN, without spin–orbit coupling, and then the Boltzmann equation, whose result our own script scales to the converged plasma energy", "program": "dft", "known_error": "In our tests it gave 0.35 to 1.6 times the measured resistivities of 37 compounds, and typically 0.85 times."}, "notes": ["The mesh of phonons stands for a supercell 15 Å wide. The electrons' smearing of 0.4 eV, with which the phonons were calculated, can hide a weak charge-density wave. For the sums over the Fermi surface, the phonons and their coupling were interpolated onto a much denser mesh.", "The resistivity that is given without an axis is the inverse of the conductivity's mean over directions, the mean free path is a mean too, and the plasma energy a root mean square.", "Spin fluctuations are left out, and if they are strong here they would add to the resistivity.", "In our tests on 20 superconductors, λ in r²SCAN was typically 1.5 times the value inferred from experiment."], "caution": "Some of these results are doubtful; see the notes after them.", "values": {"resistivity_300K_microohm_cm": 31, "resistivity_by_axis_300K_microohm_cm": {"a": 27, "c": 44}, "resistivity_rise_300K_percent_per_K": 0.35, "resistivity_77K_microohm_cm": 6.2, "resistivity_of_8nm_wire_along_best_of_three_axes_300K_microohm_cm": 36, "current_weighted_mean_free_path_300K_nm": 5.2, "drude_lifetime_300K_fs": 9.5, "electronic_thermal_conductivity_by_wiedemann_franz_300K_W_per_m_K": 24, "plasma_energy_eV": 4.1, "plasma_energy_by_axis_eV": {"a": 4.3, "c": 3.6}, "root_mean_square_fermi_speed_1e6_m_per_s": 0.47, "states_of_both_spins_at_fermi_level_per_eV_per_atom": 0.64, "electron_phonon_coupling_lambda": 0.39, "transport_electron_phonon_coupling": 0.45, "phonon_energy_below_which_half_of_the_transport_coupling_lies_meV": 5.8, "phonon_energy_below_which_half_of_the_resistivity_at_77K_lies_meV": 5.2}, "structure": {"cell": {"a": 3.417, "c": 18.806}, "sites": [["Sc", "4e", 0, 0, 0.4113], ["Mg", "4e", 0, 0, 0.2007], ["Ag", "2a", 0, 0, 0]], "relaxed_in": "r²SCAN", "starting_structure": "a calculated one from the Alexandria database"}, "ground_state": {"method": "r²SCAN", "program": "dft", "energy_above_hull_meV_per_atom": 17, "magnetic_order": "none"}, "notes_on_the_results": {"notes": ["The density of states is averaged over much less than 0.1 eV, and a mean over that range differs from it.", "In μΩ cm, the resistivity is 1207 times the transport coupling, λ_tr, over the square of the plasma energy in eV, times 0.98 for how fully 300 K excites the phonons, and times 0.97 for the rest: the current favours the states that scatter least, and the bands change within kT of the Fermi level. The rise with temperature and the value at 77 K are by Ziman's formula, which at 77 K lay 10 to 80% above the full Boltzmann equation in our tests.", "The wire is a square one along a, the best of three directions at right angles, whose walls scatter every electron diffusely. Wires in other directions may differ: in our two tests on cubic metals, they gave up to 7% more in NiAl, and about twice as much in ReO₃.", "The mean free path isn't scaled to the converged plasma energy, and its convergence with the mesh for the Fermi surface wasn't checked. With an eighth of the points on the mesh for the Fermi surface, the resistivity comes out 5% lower, and changes by up to 12% along single directions, and the wire's differs by 2%. That is usually mostly the coarser mesh's own error, and no error bar. The full mesh's density of states is within 3% of the converged one. The phonons' own mesh wasn't refined. The phonons were calculated directly at none of the wavevectors that would double the primitive cell, so an instability there could be missed."]}, "run_times": {"this_property": ["r²SCAN single point, 2 runs (5 atoms): 3 s (100 k-points) and 11 s (800 k-points) on 4 vCPUs (Intel Xeon).", "r²SCAN relaxation (5 atoms, 324 k-points, 5 steps): 6 s on 4 vCPUs (Intel Xeon 6975P-C).", "r²SCAN DFPT electron–phonon coupling with its ground state, Boltzmann resistivity and Eliashberg equations (5 atoms, 200 k-points, 25-point q-mesh, 5,400-point fine k- and q-mesh): 15 min on 16 vCPUs (AMD EPYC).", "Together these used 4.1 vCPU-hours."]}}